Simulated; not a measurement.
{"formula": "Fe3Pd6Au", "space_group": "P2_1/m", "property": "Mössbauer parameters", "of": {"nucleus": "197Au"}, "method": {"name": "r²SCAN", "program": "dft", "known_error": "Those of linear gold(I) were 11 to 38% too small, and those of square-planar gold(III) up to 1.9 mm/s off, most of all where the measured one is near zero. These runs use the DFT code's usual PAW data, as the ground state did."}, "notes": ["The hyperfine field rests on the calculated magnetic order, leaves out its orbital and dipolar parts, which can be as large, and isn't given as a value. It has hardly been tested at this nucleus, and may be several times off.", "Spin–orbit coupling is left out, which can move the gradients at and beside Au. In our tests it moved some heavy elements' by next to nothing, and Bi's in Bi₂Se₃ by over half.", "The gradients are those of the magnetic state, whose order, uneven filling of the orbitals or slight distortion can give a site a gradient or an asymmetry that the structure's symmetry forbids.", "The remaining notes are on the crystal's structure and ground state.", "r²SCAN puts the magnetic metals Cr, Fe and Co too low in energy beside many of their compounds, so one that has been made can seem unstable, most of all where that element is among its competing phases.", "r²SCAN can give a metal moments that are too large, or that the real one lacks, and can choose the wrong order."], "values": {"sites": {"Au": {"isomer_shift_mm_per_s": null, "quadrupole_splitting_mm_per_s": 0.55, "Vzz_1e21_V_per_m2": 5.21, "asymmetry": 0.03, "Vzz_axis": "at 73° to its shortest bond (to Pd)", "contact_hyperfine_field_T": null}}}, "structure": {"cell": {"a": 7.316, "b": 4.459, "c": 9.837, "beta": 113.93}, "sites": [["Fe", "2e", 0.0747, 0.25, 0.2147], ["Fe", "2e", 0.2867, 0.25, 0.0165], ["Fe", "2e", 0.6676, 0.25, 0.6156], ["Pd", "2e", 0.0647, 0.25, 0.7279], ["Pd", "2e", 0.2887, 0.25, 0.5109], ["Pd", "2e", 0.4546, 0.25, 0.3078], ["Pd", "2e", 0.4785, 0.25, 0.8205], ["Pd", "2e", 0.6868, 0.25, 0.1159], ["Pd", "2e", 0.8874, 0.25, 0.9237], ["Au", "2e", 0.8734, 0.25, 0.4181]], "relaxed_in": "r²SCAN", "starting_structure": "a calculated one from the Alexandria database"}, "ground_state": {"method": "r²SCAN", "program": "dft", "energy_above_hull_meV_per_atom": 40, "magnetic_order": "ferromagnetic"}, "notes_on_the_results": {"notes": ["The parameters are for atoms at rest. Velocities are for the γ ray of 77.3 keV. The splitting has the sign of eQVzz, for the ground level's tabulated quadrupole moment Q of +547 mb (Stone, IAEA, INDC(NDS)-0833, 2021).", "At Au the isomer shift comes out as +1.54 mm/s.", "At Au, a coarser mesh of k-points changes the quadrupole splitting by 0.05 mm/s.", "At Au the calculation gives a contact hyperfine field of −32.1 T, counted as positive along the crystal's net spin moment.", "By Löwdin's projections in the DFT code, Au's d orbitals hold 9.74 electrons, and dxy + dx²−y² − (dxz + dyz)/2 − dz² is +0.02, with z along the axis of Vzz. These counts move charge from anions to cations, so they compare only between sites with like neighbours, and to about 0.03 electron. A positive imbalance makes Vzz more positive, but uneven p orbitals, which aren't counted, often outweigh it.", "The isomer shift is against a source in Pt, from the density at the nucleus by a straight line that is fitted to the measured shifts of 12 sites. It misses those by nearly a fifth of their range, so the shift isn't given as a value."]}, "run_times": {"this_property": ["r²SCAN single point with electric field gradients (20 atoms, 630 k-points, spin-polarised): 7.2 min on 16 vCPUs (Intel Xeon).", "r²SCAN single point with electric field gradients on a coarser k-mesh as a check (20 atoms, 320 k-points, spin-polarised): 3.8 min on 16 vCPUs (Intel Xeon).", "r²SCAN single point (20 atoms, 336 k-points, spin-polarised): 4.4 min on 16 vCPUs (Intel Xeon).", "Together these used 4.1 vCPU-hours."]}}